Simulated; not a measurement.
{"formula": "Sb4Se3S3", "space_group": "Pmc2_1", "property": "relaxed structure and formation energy", "method": {"name": "r²SCAN+rVV10", "program": "dft", "known_error": "On crystals of molecules or chains in our tests, it missed measured formation enthalpies by 0.07 eV per atom and volumes by 3% on average. Its competing phases and elements may have used one too. Put on one zero, their energies agreed within 0.13 meV per atom in nine of ten, but about one magnetic run in fifty ended in another state."}, "notes": ["A learned potential took the relaxation's first steps, and DFT finished it. No distortion of lower symmetry was looked for, except any that an order of spins or orbitals brings, so the crystal may be unstable against one.", "The values with spin–orbit coupling rest on a further run, with no atom moved. All the others leave it out.", "The hull is built from a list of measured and predicted phases of these elements, in the same method. Most of those were relaxed by a learned potential and then loosely by DFT, which in a few left the potential's cell as it was.", "A label such as Sb1 counts that element's sites, in the structure's order.", "The formation energy is relative to rhombohedral Sb, trigonal Se and orthorhombic S₈.", "Our list of phases has no other structure of this formula, so none was compared.", "The relaxed crystal is itself among the listed phases, one from the Materials Project.", "Without spin–orbit coupling, a narrow gap in r²SCAN+rVV10 of a compound of Sb, Te, Hg or Tl can be too wide as well as too narrow."], "structure": {"cell": {"a": 3.913, "b": 11.407, "c": 11.611}, "sites": [["Sb", "2a", 0, 0.0885, 0], ["Sb", "2a", 0, 0.2937, 0.3222], ["Sb", "2b", 0.5, 0.2098, 0.6225], ["Sb", "2b", 0.5, 0.4212, 0.9395], ["Se", "2a", 0, 0.049, 0.6869], ["Se", "2a", 0, 0.3815, 0.5285], ["Se", "2b", 0.5, 0.1233, 0.4152], ["S", "2a", 0, 0.3099, 0.8472], ["S", "2b", 0.5, 0.1968, 0.0932], ["S", "2b", 0.5, 0.4454, 0.2651]], "relaxed_in": "r²SCAN+rVV10", "before_relaxation": {"source": "a calculated one from the Materials Project", "space_group": "Pmc2_1", "cell": {"a": 3.953, "b": 11.506, "c": 11.998}, "sites": [["Sb", "2a", 0, 0.0845, 0], ["Sb", "2a", 0, 0.2915, 0.3201], ["Sb", "2b", 0.5, 0.2143, 0.6132], ["Sb", "2b", 0.5, 0.422, 0.9298], ["Se", "2a", 0, 0.0547, 0.6801], ["Se", "2a", 0, 0.3836, 0.5197], ["Se", "2b", 0.5, 0.1234, 0.4122], ["S", "2a", 0, 0.3092, 0.8421], ["S", "2b", 0.5, 0.1947, 0.0883], ["S", "2b", 0.5, 0.4416, 0.2629]]}}, "values": {"formation_energy_eV_per_atom": -0.297, "energy_above_hull_meV_per_atom": 7, "cohesive_energy_eV_per_atom": 3.15, "band_gap_eV": 1.15, "gap_is_direct": false, "least_direct_gap_eV": 1.26, "density_g_per_cm3": 5.26, "volume_Å3_per_atom": 25.91, "magnetic_order": "none", "formation_energy_with_spin_orbit_eV_per_atom": -0.287, "band_gap_with_spin_orbit_eV": 1.1, "least_direct_gap_with_spin_orbit_eV": 1.21, "dimensions_of_bonding": 1, "is_polar": true, "nearest_neighbours_Å": {"Sb–S": 2.53, "Sb–Se": 2.6}, "neighbours": {"Sb1": "3 S (2 at 2.55 and 1 at 3.09 Å) and 3 Se (1 at 2.68 and 2 at 3.26 Å) [SbS₂Se trigonal pyramid; 1 more Se at 3.66 Å]", "Sb2": "3 Se (1 at 2.60 and 2 at 2.96 Å) and 2 S at 2.69 Å [SbSe₃S₂ square pyramid]", "Sb3": "5 Se (1 at 2.60, 2 at 2.78 and 2 at 2.98 Å) [SbSe₅ square pyramid]", "Sb4": "4 S (1 at 2.53, 2 at 2.57 and 1 at 3.12 Å) and 2 Se at 3.16 Å", "Se1": "3 Sb (1 at 2.68 and 2 at 2.78 Å)", "Se2": "5 Sb (1 at 2.60, 2 at 2.98 and 2 at 3.16 Å)", "Se3": "5 Sb (1 at 2.60, 2 at 2.96 and 2 at 3.26 Å)", "S1 and S2": "3 Sb (2 at 2.55 to 2.57 and 1 at 3.09 to 3.12 Å, the nearest two 99 to 100° apart)", "S3": "3 Sb (1 at 2.53 and 2 at 2.69 Å)"}, "shortest_distances_of_other_pairs_Å": {"Sb–Sb": 3.91}, "lowest_mixture_of_other_formulas": [{"formula": "Sb2S3", "space_group": "Pnma", "share_of_atoms": 0.5, "formation_energy_eV_per_atom": -0.319, "structure_is_from": "the Materials Project"}, {"formula": "Sb2Se3", "space_group": "Pnma", "share_of_atoms": 0.5, "formation_energy_eV_per_atom": -0.289, "structure_is_from": "the Materials Project"}], "energy_above_that_mixture_meV_per_atom": 7}, "measured": ["Measured on Sb4(SeS)3 (alloy, Pnma): band gap 1.33 eV (nanostructure, optical absorption)."], "notes_on_the_results": {"notes": ["Through its 2 to 5 Se and 0 to 4 S, each Sb shares edges with 7 Sb, and corners with 2 Sb (Sb–Se–Sb 173 to 176°).", "The strongest bonds, judged by their lengths, form chains, and the shortest contact between those is Sb–S at 3.09 Å.", "No moments survive from a start with parallel spins.", "The band gap is indirect, from a point near k = (0, 0.17, 0.33) to the zone-boundary point k = (0, 0.5, 0). At their nearest, the two edges' k-points lie 0.26 Å⁻¹ apart. The least direct gap lies at the zone-boundary point k = (0, 0.5, 0). Here k is in the reciprocal axes of the conventional cell."]}, "run_times": {"relaxation_and_ground_state": ["r²SCAN+rVV10 single point, 2 runs (20 atoms): 17 s (12 k-points) and 72 s (20 k-points, spin-polarised) on 4 vCPUs (Intel Xeon 6975P-C).", "r²SCAN+rVV10 relaxation (20 atoms, 20 k-points, 10 steps): 4.1 min on 4 vCPUs (AMD EPYC 7R43).", "r²SCAN+rVV10 relaxation (20 atoms, 90 k-points, 6 steps): 25 s on 16 vCPUs (AMD EPYC).", "r²SCAN+rVV10 single point with band energies, 2 runs (20 atoms, 20 k-points): 16 s (bands at 60 k-points) and 17 s (bands at 51 k-points) on 16 vCPUs (AMD EPYC).", "r²SCAN+rVV10+SOC single point with band energies (20 atoms, 12 k-points, bands at 12 k-points): 4 s on one H100 GPU.", "Together these used 38 vCPU-minutes and 4 s of an H100."]}}